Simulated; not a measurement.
{"formula": "MnFeSi2", "space_group": "P2_1", "property": "surface energy and work function", "of": {"face": "(0 1 0)", "terminations": ["FeSi, with MnSi at 0.93 Å beneath it as cut", "MnSi, with FeSi at 0.94 Å beneath it as cut"]}, "method": {"name": "r²SCAN on a slab", "program": "dft", "known_error": "In our r²SCAN tests on four faces of Fe and Ni, work functions were 0.25 to 1.0 eV too low, and Fe's mean surface energy matched measurement; other magnets' are untested."}, "notes": ["Those differ slightly, which adds to the error of any difference between the runs, and can by itself fail a check.", "The slab was started in the crystal's magnetic order, and no other was tried at the face.", "The surface stress is rough: in our test on one face of a metal, it went from 0.8 to 1.9 N/m with the mesh and the thickness.", "The moments are sizes, for each element's outermost atoms, however deep those lie. Each is within a sphere whose radius is about 0.4 of its atom's shortest bond, so a change in that bond at the face changes the value by that alone.", "The cut breaks 14.9 Fe–Si (2.26 to 2.49 Å), 14.9 Mn–Si (2.30 to 2.50 Å), 9.9 Mn–Fe (2.76 Å), 5.0 Fe–Fe (2.78 Å) and 5.0 Mn–Mn (2.74 Å) bonds per nm², for the two new faces together.", "The slab's two sides differ, so its energy and stress are their means, and any pair of numbers is in the order of the terminations.", "The slab is bare and stoichiometric. A learned potential (PET-OMat) chose its cut and starting positions, from which r²SCAN relaxed it, with its middle held. A reconstruction may have been missed, and no other thickness was tried.", "The remaining notes are on the crystal's structure and ground state.", "r²SCAN puts the magnetic metals Cr, Fe and Co too low in energy beside many of their compounds, so one that has been made can seem unstable, most of all where that element is among its competing phases.", "r²SCAN can give a metal moments that are too large, or that the real one lacks, and can choose the wrong order."], "structure": {"cell": {"a": 4.485, "b": 4.501, "c": 4.499, "beta": 90.56}, "sites": [["Mn", "2a", 0.1371, 0, 0.1098], ["Fe", "2a", 0.3591, 0.7223, 0.6131], ["Si", "2a", 0.1586, 0.2074, 0.5942], ["Si", "2a", 0.3466, 0.5142, 0.1008]], "relaxed_in": "r²SCAN", "starting_structure": "a calculated one from the Materials Project", "slab": {"atoms": 24, "thickness_A": 13.5, "surface_cell": {"a": 4.5, "b": 4.49, "gamma": 89.4}}}, "values": {"mean_surface_energy_J_per_m2": 1.88, "work_function_eV": [4.4, 4.43], "mean_tensile_surface_stress_averaged_over_directions_N_per_m": 1.6, "outer_atoms_move_out_from_slab_middle_A": [{"Fe": -0.09, "Si": 0.02}, {"Si": 0.11, "Mn": 0.06}], "moment_within_spheres_of_topmost_atoms_μB": [{"Fe": 2.45, "Mn": 2.4}, {"Fe": 1.94, "Mn": 3.28}], "their_moment_within_spheres_in_the_crystal_μB": [{"Fe": 1.48, "Mn": 1.99}, {"Fe": 1.48, "Mn": 1.99}]}, "ground_state": {"method": "r²SCAN", "program": "dft", "energy_above_hull_meV_per_atom": 37, "magnetic_order": "ferromagnetic"}, "run_times": {"this_property": ["The learned potential PET-OMat, first guess at the structure, which DFT may not use (8 atoms): 9 s on 4 vCPUs (Intel Xeon).", "The learned potential PET-OMat, screening and relaxations of candidate slabs, 3 runs (at most 96 atoms): from 35 s (1 face) to 2.7 min (14 faces) on 16 vCPUs, summing to 3.9 min.", "r²SCAN relaxation in a fixed cell (24 atoms, 72 k-points, spin-polarised, cell with vacuum, 5 steps): 1.9 min on 16 vCPUs (AMD EPYC).", "r²SCAN single point (24 atoms, 156 k-points, spin-polarised, cell with vacuum): 9.8 min on 4 vCPUs (Intel Xeon Platinum 8488C).", "r²SCAN single point, 3 runs (8 atoms, spin-polarised): from 5.0 min to 7.6 min (both of those: 2,340 k-points) on 4 vCPUs (Intel Xeon), summing to 19 min.", "r²SCAN relaxation in a fixed cell, 3 runs (24 atoms, spin-polarised, cell with vacuum): from 2.6 min (72 k-points, 7 steps) to 4.0 min (72 k-points, 6 steps) on 16 vCPUs (Intel Xeon), summing to 9.9 min.", "r²SCAN single point, 3 runs (24 atoms, spin-polarised, cell with vacuum): from 1.8 min to 3.5 min (both of those: 156 k-points) on 16 vCPUs (Intel Xeon), summing to 8.5 min.", "Together these used 8.4 vCPU-hours.", "These runs were for 4 cuts of its faces together."]}}